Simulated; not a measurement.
{"formula": "Co2Pt", "space_group": "Cm", "property": "relaxed structure and formation energy", "method": {"name": "r²SCAN", "program": "dft", "known_error": "On magnetic metals in our tests, it missed measured formation enthalpies by 0.08 eV per atom and volumes by 2% on average. Its competing phases and elements may have used any of our builds. Put on one zero, their energies agreed within 0.13 meV per atom in nine of ten, but about one magnetic run in fifty ended in another state."}, "notes": ["A learned potential took the relaxation's first steps, and DFT finished it. No distortion of lower symmetry was looked for, except any that an order of spins or orbitals brings, so the crystal may be unstable against one.", "The values with spin–orbit coupling rest on a further run, with no atom moved and the spins started along c. All the others leave it out.", "The hull is built from a list of measured and predicted phases of these elements, in the same method. Most of those were relaxed by a learned potential and then loosely by DFT, which in a few left the potential's cell as it was.", "In our tests the cohesive energies of 22 transition metals missed by 0.4 eV per atom on average, and a compound carries its elements' errors in proportion.", "The states at the Fermi level are averaged over about 0.1 eV.", "A label such as Co1 counts that element's sites, in the structure's order.", "The formation energy is relative to ferromagnetic fcc Co (lower in r²SCAN than its usual form) and fcc Pt.", "r²SCAN puts the magnetic metals Cr, Fe and Co too low in energy beside many of their compounds, so one that has been made can seem unstable, most of all where that element is among its competing phases. In our tests, the formation energies of CoSb, Co₂P, Zr₂Co, HfCo₂, FeGe, FeSi and Cr₃Si lay about 0.1 to 0.2 eV per atom above measured ones, but those of Pt's alloys with Cr or Fe (CrPt₃, FePt, FePt₃ and Fe₃Pt) lay about as far below.", "r²SCAN can give a metal moments that are too large, or that the real one lacks, and can choose the wrong order."], "values": {"formation_energy_eV_per_atom": -0.05, "energy_above_hull_meV_per_atom": 74, "cohesive_energy_eV_per_atom": 5.09, "band_gap_eV": 0.0, "states_at_fermi_level_per_eV_per_atom": 0.79, "unenhanced_sommerfeld_coefficient_mJ_per_K2_per_mol_of_atoms": 1.85, "density_g_per_cm3": 13.83, "volume_Å3_per_atom": 12.53, "magnetic_order": "ferromagnetic", "kind_of_order_is_decided_in_this_method": true, "net_moment_μB_per_formula_unit": 4.22, "formation_energy_with_spin_orbit_eV_per_atom": -0.046, "band_gap_with_spin_orbit_eV": 0.0, "states_at_fermi_level_with_spin_orbit_per_eV_per_atom": 0.8, "dimensions_of_bonding": 3, "is_polar": true, "nearest_neighbours_Å": {"Co–Co": 2.52, "Co–Pt": 2.54}, "neighbours": {"Co1": "7 Co (3 at 2.55, 2 at 2.65 and 2 at 2.75 Å) and 5 Pt (2 at 2.56, 1 at 2.61 and 2 at 2.62 Å) [anticuboctahedron]", "Co2": "8 Co at 2.52 to 2.65 Å and 4 Pt (2 at 2.56 and 2 at 2.57 Å) [anticuboctahedron]", "Co3": "3 Pt (1 at 2.54 and 2 at 2.60 Å) and 9 Co at 2.55 to 2.65 Å [anticuboctahedron]", "Co4": "8 Co at 2.52 to 2.75 Å and 4 Pt (1 at 2.55, 2 at 2.62 and 1 at 2.68 Å) [anticuboctahedron]", "Pt1": "8 Co at 2.54 to 2.62 Å and 4 Pt (2 at 2.65 and 2 at 2.75 Å) [anticuboctahedron]", "Pt2": "8 Co at 2.56 to 2.68 Å and 4 Pt (2 at 2.65 and 2 at 2.75 Å) [anticuboctahedron]"}, "lowest_mixture_of_other_formulas": [{"formula": "Co3Pt", "space_group": "P6_3/mmc", "share_of_atoms": 0.8, "formation_energy_eV_per_atom": -0.117, "structure_is_from": "the Materials Project"}, {"formula": "CoPt2", "space_group": "I4/mmm", "share_of_atoms": 0.2, "formation_energy_eV_per_atom": -0.152, "structure_is_from": "Alexandria"}], "energy_above_that_mixture_meV_per_atom": 74}, "structure": {"cell": {"a": 9.507, "b": 2.648, "c": 6.157, "beta": 104.1}, "sites": [["Co", "2a", 0, 0, 0], ["Co", "2a", 0.0605, 0, 0.6193], ["Co", "2a", 0.342, 0, 0.6778], ["Co", "2a", 0.6735, 0, 0.3573], ["Pt", "2a", 0.3984, 0, 0.2951], ["Pt", "2a", 0.7187, 0, 0.9437]], "relaxed_in": "r²SCAN", "before_relaxation": {"source": "a calculated one from the Alexandria database", "space_group": "Cm", "cell": {"a": 9.585, "b": 2.667, "c": 6.179, "beta": 104.17}, "sites": [["Co", "2a", 0, 0, 0], ["Co", "2a", 0.059, 0, 0.6192], ["Co", "2a", 0.3407, 0, 0.6752], ["Co", "2a", 0.6715, 0, 0.3552], ["Pt", "2a", 0.3975, 0, 0.2945], ["Pt", "2a", 0.7188, 0, 0.9421]]}}, "notes_on_the_results": {"notes": ["Another structure of this formula, one from Alexandria in space group Pnma, lies 34 meV per atom below the crystal. That structure has a formation energy of −0.084 eV per atom and 12.5 Å³ per atom, and is listed with 12 atoms in its primitive cell. On its own mesh of k-points, that structure's gap is zero in r²SCAN."]}, "run_times": {"relaxation_and_ground_state": ["The learned potential PET-OMat, first guess at the structure, which DFT may not use (6 atoms): 8 s on 4 vCPUs (AMD EPYC).", "r²SCAN single point, 13 runs (6 atoms): from 16 s (120 k-points, spin-polarised) to 69 s (480 k-points, spin-polarised, light settings) on 4 vCPUs, summing to 10 min.", "r²SCAN single point, 29 runs (spin-polarised): from 8 s to 3.2 min (both of those: 12 atoms, 240 k-points, light settings) on 16 vCPUs, summing to 25 min.", "r²SCAN relaxation, 5 runs (spin-polarised): from 29 s (6 atoms, 480 k-points, 5 steps) to 4.9 min (12 atoms, 270 k-points, 13 steps) on 16 vCPUs, summing to 7.3 min.", "r²SCAN single point with band energies, 2 runs (6 atoms, 1,152 k-points, spin-polarised): 30 s (bands at 437 k-points) and 64 s (bands at 436 k-points) on 16 vCPUs.", "r²SCAN single point with density of states (6 atoms, 270 k-points, 2,160-point k-mesh for the density of states, spin-polarised): 33 s on 16 vCPUs (Intel Xeon).", "r²SCAN+SOC single point with density of states (6 atoms, 270 k-points, 2,160-point k-mesh for the density of states): 1.9 min on 16 vCPUs (Intel Xeon).", "Together these used 10 vCPU-hours."]}}